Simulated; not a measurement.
{"formula": "Sr4Rh3Zn", "space_group": "Pmm2", "property": "magnetic moments under pressure", "method": {"name": "r²SCAN, from cells of slightly less and more volume with the shape and atoms relaxed, at 0 K", "program": "dft", "known_error": "In our tests of r²SCAN on three strongly magnetic metals, the net moment's fall with pressure was within 12% of the measured one in two of them, but three times too small in YFe₂, and in 29 crystals whose d ln m/d ln V was 1 or more, another meta-GGA found no magnetic order in half, and typically differed by a factor of two in the rest."}, "caution": "The crystal's structure or ground state is in some doubt; see the notes after the results.", "structure": {"cell": {"a": 4.489, "b": 4.609, "c": 10.796}, "sites": [["Sr", "1a", 0, 0, 0], ["Sr", "1b", 0, 0.5, 0.4969], ["Sr", "1c", 0.5, 0, 0.2952], ["Sr", "1d", 0.5, 0.5, 0.7734], ["Rh", "1a", 0, 0, 0.6824], ["Rh", "1b", 0, 0.5, 0.1883], ["Rh", "1c", 0.5, 0, 0.5959], ["Zn", "1d", 0.5, 0.5, 0.0928]], "relaxed_in": "r²SCAN", "starting_structure": "a calculated one from the Alexandria database"}, "values": {"log_moment_slope_with_log_volume": 1.17, "hydrostatic_bulk_modulus_GPa": 40.0}, "ground_state": {"method": "r²SCAN", "program": "dft", "energy_above_hull_meV_per_atom": 34, "magnetic_order": "antiferromagnetic", "kind_of_order_is_decided_in_this_method": false}, "notes_on_the_results": {"notes": ["With 2% less and more volume (steps of 0.02 in ln V), and the shape and atoms relaxed, in the same magnetic order, the pressure changes by +0.84 and −0.76 GPa, which is a bulk modulus of 40.0 GPa. Each 1% of volume changes a by 0.19%, b by 0.33% and c by 0.48%.", "The integral of the spin density's size, which is 0.10 μB per atom, changes by −2.41% when squeezed and by +2.26% when stretched, so d ln m/d ln V is 1.17.", "The remaining notes are on the crystal's structure and ground state.", "The magnetic order is undecided, since the lowest states are too close to rank with confidence. DFT often gives a metal weak moments that the real one lacks, so this one's may not be real.", "The ground state leaves out spin–orbit coupling, which is strong on Rh, and can change or remove the moments, and with them the order and any gap."]}, "run_times": {"this_property": ["r²SCAN relaxation in a fixed cell, 8 runs (16 atoms, 216 k-points, spin-polarised): from 52 s (3 steps) to 3.4 min (4 steps) on 16 vCPUs, summing to 13 min."]}}